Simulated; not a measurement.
{"formula": "ThRe4Si2", "space_group": "Pnnm", "property": "relaxed structure and formation energy", "method": {"name": "r²SCAN", "program": "our DFT code", "known_error": "On alloys and other crystals with few anions or none in our tests, it missed measured formation enthalpies by 0.05 eV per atom and volumes by 1.5% on average. Its competing phases and elements may have used any of our builds. Put on one zero, their energies agreed within 0.13 meV per atom in nine of ten, but about one magnetic run in fifty ended in another state."}, "notes": ["A learned potential took the relaxation's first steps, and DFT finished it. No distortion of lower symmetry was looked for, except any that an order of spins or orbitals brings, so the crystal may be unstable against one.", "The values with spin–orbit coupling rest on a further run, with no atom moved. All the others leave it out. In our tests on ThN and ThTe, the coupling raised the formation energy by 0.01 eV per atom in our DFT code, but by 0.06 and 0.03 in VASP.", "The hull is built from a list of measured and predicted phases of these elements, in the same method. Most of those were relaxed by a learned potential and then loosely by DFT, which in a few left the potential's cell as it was.", "In our tests the cohesive energies of 22 transition metals missed by 0.4 eV per atom on average, and a compound carries its elements' errors in proportion.", "In our tests the cohesive energies of Th to Cm missed by up to 1 eV per atom.", "The states at the Fermi level are averaged over about 0.1 eV.", "A label such as Re1 counts that element's sites, in the structure's order.", "The formation energy is relative to fcc Th, hcp Re and diamond Si.", "Thorium has no stable isotope, so this crystal is radioactive."], "structure": {"cell": {"a": 7.202, "b": 15.64, "c": 4.167}, "sites": [["Th", "4g", 0.0885, 0.1174, 0], ["Re", "4g", 0.0683, 0.5802, 0], ["Re", "4g", 0.2384, 0.3205, 0], ["Re", "4g", 0.359, 0.9485, 0], ["Re", "4g", 0.5003, 0.2063, 0], ["Si", "4g", 0.193, 0.7267, 0], ["Si", "4g", 0.3253, 0.474, 0]], "relaxed_in": "r²SCAN", "before_relaxation": {"source": "a measured one from the Crystallography Open Database", "space_group": "Pnnm", "cell": {"a": 7.294, "b": 15.5, "c": 4.124}, "sites": [["Th", "4g", 0.0833, 0.1193, 0], ["Re", "4g", 0.0711, 0.5808, 0], ["Re", "4g", 0.2362, 0.3219, 0], ["Re", "4g", 0.3575, 0.9493, 0], ["Re", "4g", 0.4948, 0.2061, 0], ["Si", "4g", 0.195, 0.729, 0], ["Si", "4g", 0.33, 0.477, 0]]}}, "values": {"formation_energy_eV_per_atom": -0.535, "energy_above_hull_meV_per_atom": 0, "cohesive_energy_eV_per_atom": 7.03, "band_gap_eV": 0.0, "states_at_fermi_level_per_eV_per_atom": 0.38, "unenhanced_sommerfeld_coefficient_mJ_per_K2_per_mol_of_atoms": 0.89, "density_g_per_cm3": 14.62, "volume_Å3_per_atom": 16.76, "magnetic_order": "none", "formation_energy_with_spin_orbit_eV_per_atom": -0.517, "band_gap_with_spin_orbit_eV": 0.0, "states_at_fermi_level_with_spin_orbit_per_eV_per_atom": 0.38, "dimensions_of_bonding": 3, "is_polar": false, "nearest_neighbours_Å": {"Re–Si": 2.45, "Th–Si": 3.12}, "neighbours": {"Th": "7 Si (4 at 3.12, 2 at 3.16 and 1 at 3.17 Å), 10 Re at 3.28 to 3.51 Å and 1 Th at 3.89 Å", "Re1": "2 Si at 2.46 and 2.49 Å, 8 Re at 2.61 to 2.98 Å and 2 Th at 3.28 Å [1 more Si at 2.96 Å]", "Re2": "3 Si (1 at 2.48 and 2 at 2.60 Å), 6 Re at 2.60 to 2.97 Å and 3 Th (1 at 3.35 and 2 at 3.41 Å) [1 more Si at 3.19 Å]", "Re3": "2 Si at 2.50 Å, 8 Re (4 at 2.59 to 2.62 and 4 at 2.97 to 2.98 Å) and 2 Th at 3.28 and 3.38 Å", "Re4": "3 Si (1 at 2.45 and 2 at 2.53 Å), 6 Re at 2.60 to 2.91 Å and 3 Th (1 at 3.28 and 2 at 3.51 Å)", "Si1": "6 Re at 2.45 to 2.60 Å and 3 Th (2 at 3.12 and 1 at 3.17 Å)", "Si2": "4 Re (1 at 2.48, 1 at 2.49 and 2 at 2.50 Å), 1 Si at 2.64 Å and 4 Th (2 at 3.12 and 2 at 3.16 Å) [1 more Re at 2.96 Å]"}, "lowest_mixture_of_other_formulas": [{"formula": "ThRe2Si2", "space_group": "Imma", "share_of_atoms": 0.714, "formation_energy_eV_per_atom": -0.608, "structure_is_from": "OQMD"}, {"formula": "Re", "share_of_atoms": 0.286}], "energy_above_that_mixture_meV_per_atom": -101}, "measured": ["Measured at an unlisted temperature: a = 7.294 Å, b = 15.500 Å and c = 4.124 Å (Zeitschrift für Kristallographie 210, 686, 1995; COD 8103836). The relaxed volume is 0.7% larger. In the measured cell, the relaxed fractional coordinates put every atom within 0.06 Å of its measured place.", "Measured: volume 16.65 Å³/atom (diffraction)."], "notes_on_the_results": {"notes": ["Another structure of this formula, one built by analogy with a form of CeRe₄Si₂, in space group Cmmm, lies 4 meV per atom above the crystal, which counts as a tie, and has nearly the same volume.", "The relaxed crystal is itself among the listed phases, one from the Materials Project, and the Materials Project or the COD lists a sample in its space group.", "No lower state came from starting with parallel spins."]}, "run_times": {"relaxation_and_ground_state": ["The learned potential PET-MAD, first guess at the structure, which DFT may not use (28 atoms): 18 s on 4 vCPUs (Intel Xeon).", "Our DFT code, r²SCAN single point, 3 runs (28 atoms, spin-polarised): from 42 s to 4.2 min (both of those: 80 k-points, light settings) on 4 vCPUs, summing to 6.3 min.", "Our DFT code, r²SCAN single point, 2 runs (28 atoms): 9 s (80 k-points, light settings) and 21 s (216 k-points) on 16 vCPUs (AMD EPYC).", "Our DFT code, r²SCAN relaxation (28 atoms, 84 k-points, 7 steps): 27 s on 16 vCPUs (AMD EPYC).", "Our DFT code, r²SCAN single point with band energies (28 atoms, 96 k-points, bands at 126 k-points): 44 s on 16 vCPUs (AMD EPYC).", "Our DFT code, r²SCAN single point with density of states (28 atoms, 40 k-points, 320-point k-mesh for the density of states): 93 s on 4 vCPUs (Intel Xeon Platinum 8259CL).", "Our DFT code, r²SCAN+SOC single point with density of states (28 atoms, 40 k-points, 320-point k-mesh for the density of states): 1.9 min on 16 vCPUs (AMD EPYC).", "Together these used 91 vCPU-minutes."]}}